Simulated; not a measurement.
{"formula": "CoTcO4Cl", "space_group": "P-1", "property": "effective masses", "method": {"name": "r²SCAN+U+rVV10 without spin–orbit coupling or phonons, as the bare bands' conductivity masses, averaged over each edge's carriers at 300 K", "program": "The DFT code and BoltzTraP2 26.3.1"}, "notes": ["A carrier's mass is the harmonic mean over directions.", "The distance to the next band is the least at one k-point, among the states within 0.1 eV of the edge.", "A density-of-states mass is that of one band with both spins which would hold as many carriers.", "The moments are held in their order, which a real crystal may have lost at 300 K. Another order, even of nearly the same energy, can halve or double a heavy mass.", "Values are capped at 50 mₑ. A heavier mass is only rough, and the interpolation's noise can make it far too light.", "These masses can depend strongly on the U, and with the same U two codes differed by a quarter in one of our tests. Real carriers in such a crystal may hop as small polarons, which are left out.", "Coordinates of k are in the reciprocal axes of the conventional cell.", "The remaining notes are on the crystal's structure and ground state.", "In our tests on oxides, the gap in r²SCAN with a U missed measured ones by 0.5 eV on average, and was about as often too wide as too narrow.", "r²SCAN+U+rVV10 can choose the wrong magnetic order, or give one to a crystal that really has none.", "With a U, an order of the d orbitals can distort a crystal far more than it really does."], "caution": "Some of these results are doubtful; see the notes after them.", "values": {"electron_mass_mₑ": 7.1, "electron_masses_by_direction_mₑ": {"at 10° from [01−1]": 3.8, "at 18° from [1−10]": 12, "at 15° from [111]": 13}, "electron_density_of_states_mass_mₑ": 6.5, "effective_density_of_conduction_states_at_300_K_per_cm3": 4.2e+20, "conduction_bottom_at": "Γ", "distance_to_the_next_conduction_band_of_its_spin_eV": 0.01, "distance_to_the_conduction_bottom_of_the_other_spin_eV": 0.09, "hole_mass_mₑ": 3.5, "hole_masses_by_direction_mₑ": {"at 5° from b": 1.3, "at 13° from [101]": 12, "at 7° from [10−1]": "over 50"}, "hole_density_of_states_mass_mₑ": 5.6, "effective_density_of_valence_states_at_300_K_per_cm3": 3.3e+20, "valence_top_at": "zone-boundary point k = (0.5, 0, −0.5)", "distance_to_the_next_valence_band_of_its_spin_eV": 0.47, "distance_to_the_valence_top_of_the_other_spin_eV": 0.24}, "structure": {"cell": {"a": 5.821, "b": 6.054, "c": 6.854, "alpha": 103.15, "beta": 111.65, "gamma": 95.57}, "sites": [["Co", "2i", 0.1833, 0.3903, 0.3892], ["Tc", "2i", 0.1935, 0.2292, 0.8461], ["O", "2i", 0.0324, 0.9502, 0.7111], ["O", "2i", 0.1161, 0.4104, 0.6713], ["O", "2i", 0.1182, 0.3301, 0.0654], ["O", "2i", 0.4954, 0.766, 0.0636], ["Cl", "2i", 0.445, 0.7588, 0.5365]], "relaxed_in": "r²SCAN+U+rVV10 (U = 2.3 eV on Co)", "starting_structure": "a calculated one from the Alexandria database"}, "ground_state": {"method": "r²SCAN+U+rVV10", "program": "dft", "energy_above_hull_meV_per_atom": 19, "magnetic_order": "ferromagnetic", "kind_of_order_is_decided_in_this_method": false}, "notes_on_the_results": {"notes": ["Holes, whose edge lies at the zone-boundary point k = (0.5, 0, −0.5): 1.30 mₑ at 5° from b, 12.2 at 13° from [101] and 87 at 7° from [10−1], with a harmonic mean of 3.48. Their density-of-states mass, that of one band with both spins which would hold as many carriers as all their valleys do, is 5.63 mₑ. At the edge's own wavevector, the next band of its spin lies 0.78 eV lower. Among the states within 0.1 eV of the edge, that vertical distance falls to about 0.47 eV. The other spin's edge lies about 0.24 eV lower.", "HSE06 puts the conduction bottom near k = (0.13, 0.19, 0.2), so the electrons' masses may differ from these.", "The remaining notes are on the crystal's structure and ground state.", "The crystal's relaxation began in space group C2/m with 14 atoms in the primitive cell, and didn't keep that symmetry.", "The crystal's strongest bonds, judged by their lengths, formed layers before its relaxation, and now form a three-dimensional network.", "The magnetic order is undecided, since the lowest states are too close to rank with confidence.", "The gap depends on the order: in r²SCAN+U+rVV10 and on the same k-points, another state, with opposed spins and no net moment, has a gap that is 0.19 eV wider."], "on_the_method": {"known_error": "We have no test on magnets or on bands as narrow as its electrons' and holes', whose masses depend strongly on the functional and the U, and whose real carriers often hop as small polarons."}}, "run_times": {"this_property": ["r²SCAN+U+rVV10 single point with band energies, 6 runs (14 atoms, 288 k-points, spin-polarised): from 36 s to 2.1 min (both of those: bands at 320 k-points) on 16 vCPUs, summing to 6.7 min.", "BoltzTraP2, band interpolation and Boltzmann transport (14 atoms, 10 bands, 510 irreducible k-points): 14 s on 4 vCPUs (Intel Xeon).", "Together these used 1.8 vCPU-hours."]}}